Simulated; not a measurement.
{"formula": "BaPr2ZnO5", "space_group": "I4/mcm", "property": "surface energy and band edges", "of": {"face": "(1 0 1)", "termination": "half a plane of O, with Pr at 0.97 Å beneath it as cut"}, "method": {"name": "r²SCAN on a slab, with HSE06 for the band edges that are marked so", "program": "our DFT code", "known_error": "In our tests on ten faces, ionisation energies were on average 0.4 eV off in HSE06 and 0.8 in r²SCAN, and up to 1.1 and 1.7 too low (MgO), and seven faces' affinities 0.3 and 0.4 eV off on average, and up to 0.9 and 1.2; the surface energy is untested."}, "notes": ["The band edges are the crystal's own, and leave out the face's states in the gap.", "The cut leaves half of one plane on each side, and a face that ends in a whole plane can have very different values.", "The cut breaks 13.1 Pr–O (2.53 to 2.66 Å), 10.9 Ba–O (2.90 to 2.96 Å) and 4.4 Zn–O (1.95 Å) bonds per nm², for the two new faces together.", "The band edges leave out the 4f levels of Pr, which may really lie in the gap and set the ionisation energy or the affinity.", "The slab is bare and stoichiometric. A learned potential (PET-OMat) chose its cut and starting positions, from which r²SCAN relaxed it, with its middle held. A reconstruction may have been missed.", "The remaining notes are on the crystal's structure and ground state.", "Pr is calculated as trivalent, with its 4f electrons held in the core, so their moment and levels are left out. Its PAW file is pslibrary's, regenerated with an added f projector that was set by agreement with VASP.", "Pr's filled 4f level can really lie above the anions' bands, and narrow the gap greatly.", "The gap in r²SCAN is usually too narrow, unless a real 4f level lies inside it."], "caution": "Some of these results are doubtful; see the notes after them.", "structure": {"cell": {"a": 6.831, "c": 11.589}, "sites": [["Ba", "4a", 0, 0, 0.25], ["Pr", "8h", 0.1724, 0.6724, 0], ["Zn", "4b", 0, 0.5, 0.25], ["O", "4c", 0, 0, 0], ["O", "16l", 0.144, 0.644, 0.3677]], "relaxed_in": "r²SCAN", "starting_structure": "a calculated one from the Open Quantum Materials Database", "slab": {"atoms": 108, "thickness_A": 17.7, "surface_cell": {"a": 7.54, "b": 12.26, "gamma": 96.4}}}, "values": {"surface_energy_J_per_m2": 1.19, "ionisation_energy_eV": 5.42, "electron_affinity_eV": 1.97, "ionisation_energy_hse06_eV": 6.11, "electron_affinity_hse06_eV": 1.63, "gap_at_face_eV": 2.86, "filled_surface_states_above_valence_top_eV": 0.13, "empty_surface_states_below_conduction_bottom_eV": 0.46, "tensile_surface_stress_averaged_over_directions_N_per_m": -0.3, "outer_atoms_move_out_from_slab_middle_A": {"O": -0.26}}, "ground_state": {"method": "r²SCAN", "program": "our DFT code", "energy_above_hull_meV_per_atom": 0, "magnetic_order_without_4f_moments": "none"}, "notes_on_the_results": {"notes": ["The surface stress isn't converged with thickness: a thinner slab gives -0.6 N/m.", "Another cut of this face gives 1.18 J/m²."]}, "run_times": {"this_property": ["The learned potential PET-OMat, first guess at the structure, which DFT may not use (18 atoms): 11 s on 4 vCPUs (AMD EPYC).", "The learned potential PET-OMat, screening and relaxations of candidate slabs, 3 runs (at most 128 atoms): from 2.1 min (1 face) to 12 min (12 faces) on 16 vCPUs (AMD EPYC), summing to 17 min.", "Our DFT code, r²SCAN relaxation in a fixed cell, 8 runs (cell with vacuum): from 39 s (90 atoms, 3 k-points, 5 steps) to 1.8 min (108 atoms, 6 k-points, 6 steps) on 16 vCPUs (AMD EPYC), summing to 9.7 min.", "Our DFT code, r²SCAN single point, 14 runs: from 12 s (36 atoms, 30 k-points) to 1.7 min (144 atoms, 6 k-points, cell with vacuum) on 16 vCPUs (AMD EPYC), summing to 8.5 min.", "Our DFT code, r²SCAN single point, 2 runs (18 atoms): 27 s (63 k-points) and 38 s (66 k-points) on 4 vCPUs (AMD EPYC).", "Our DFT code, r²SCAN single point with band energies, 4 runs (cell with vacuum): from 2.4 min (108 atoms, 6 k-points, bands at 17 k-points) to 3.6 min (144 atoms, 6 k-points, bands at 14 k-points) on 16 vCPUs (AMD EPYC), summing to 11 min.", "Our DFT code, r²SCAN single point with band energies (18 atoms, 3×3×3 k-mesh, bands at 1 k-point): 9 s on 4 vCPUs (AMD EPYC).", "Our DFT code, HSE06 single point with band energies (18 atoms, 3×3×3 k-mesh, bands at 2 k-points): 48 s on 16 vCPUs (AMD EPYC).", "Our DFT code, HSE06 single point, 3 runs (2 k-points, cell with vacuum): from 12 min (72 atoms) to 29 min (90 atoms) on 32 vCPUs (AMD EPYC), summing to 55 min.", "Our DFT code, HSE06 single point (54 atoms, 4 k-points, cell with vacuum): 69 min on 16 vCPUs (AMD EPYC).", "Together these used 60 vCPU-hours.", "These runs were for 4 cuts of its faces together."]}}